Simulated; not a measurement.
{"formula": "LaAlO3", "space_group": "Pm-3m", "property": "a calculation that gave no result", "of": {"calculation": "a search for hops in a learned potential", "settings": {"ion": "O", "by": "interstitial"}}, "method": {"name": "a search for hops in a learned potential, for the crystal as relaxed in r²SCAN", "program": "UPET 0.3.1, and the DFT code"}, "notes": ["The remaining notes are on the crystal's structure and ground state.", "A measured crystal that otherwise matches it is reported with a distortion to a lower symmetry, which the calculated one lacks.", "The gap in r²SCAN is typically 20 to 30% too narrow, by our tests."], "structure": {"cell": {"a": 3.787}, "sites": [["La", "1a", 0, 0, 0], ["Al", "1b", 0.5, 0.5, 0.5], ["O", "3c", 0, 0.5, 0.5]], "relaxed_in": "r²SCAN", "starting_structure": "a calculated one from the Materials Project"}, "ground_state": {"method": "r²SCAN", "program": "dft", "energy_above_hull_meV_per_atom": 0, "magnetic_order": "none"}, "notes_on_the_results": {"notes": ["No barrier is given for interstitial O, since the search in the learned potential failed to reach the saddle of a hop that may decide the barrier, and a second search, in PET-OMat, gave no sound path either. So DFT had no sound path to calculate. The search ran in the learned potential PET-MAD, in a supercell of 80 atoms that repeats every 10.7 Å, with the crystal's lattice held. The interstitial and its saddles were then relaxed again in a cell of 320 atoms (15.2 Å), whose energies are given. The potential has no notion of charge. In PET-MAD the perfect supercell is slightly unstable: relaxed from small random shifts, its atoms end up to 0.13 Å from their sites, and its energy falls by 0.9 meV per atom, or 0.07 eV in all. The hops are those of the distorted supercell, with one of each kind standing for the rest. The interstitial is at (0.10, 0.35, 0.50), with 1 Al at 1.80 Å and 1 O at 1.43 Å. Energies are counted from the interstitial's lowest form. The lowest hops are one of 0.70 Å, with its saddle at 0.03 eV (0.81 in the smaller cell); another of 0.70 Å, at 0.37 eV in the smaller cell; another of 0.70 Å, at 0.42 eV; one of 2.43 Å, at 0.79 eV in the smaller cell; another of 2.43 Å, at 0.79 eV in the smaller cell. A saddle that is given only for the smaller cell couldn't be followed into the larger. Of 19 candidate hops, 9 were followed to a saddle. As the potential relaxes them, without DFT, the hops that it followed to a saddle cross the crystal in all three directions at 0.79 eV, which is at best an upper limit. That figure doesn't count as a value. As the potential relaxes it, a form of the interstitial has equivalent places 0.7 Å apart, which the search counts as one. No saddle was sought for the step between them, so if the path needs that step, the barrier may be higher. Halfway along, and roughly relaxed by the potential in the smaller cell, one hop whose saddle wasn't reached lies at 0.05 eV. The search broke down there, so that is no result. Its band had its highest image at 38.24 eV when given up, which is no result either. The search was then repeated with PET-OMat as the potential. As the potential relaxes them, without DFT, the hops that it followed to a saddle cross the crystal in all three directions at 0.64 eV, which is at best an upper limit. That figure doesn't count as a value. As the potential relaxes it, a form of the interstitial has equivalent places 0.7 Å apart, which the search counts as one. No saddle was sought for the step between them, so if the path needs that step, the barrier may be higher. Halfway along, and roughly relaxed by the potential in the smaller cell, 2 hops whose saddles weren't reached lie at 0.09 eV and 0.16 eV. The search broke down there, so that is no result. One of their bands had its highest image at 23.93 eV when given up, which is no result either. Every barrier, place, length and energy here, but the perfect crystal's, comes from structures that the learned potential relaxed and DFT didn't. Fixed settings of the search for hops, unless a run says otherwise: BFGS relaxes the defect's forms to 0.015 eV/Å or for 150 steps, whichever comes first. A band starts with 5 to 9 images between its ends, and has springs of 1 eV/Å² and the improved tangent. FIRE moves it to 0.3 eV/Å or for 25 steps, and then, with its top image climbing and looser limits for the others, to 0.04 eV/Å or for 80 steps. A band that passes a resting place is split there. A top image that hasn't settled is then moved on its own, by BFGS. A hop is given up if its ends relax to other places, if over 0.12 eV/Å is left on its top image, or if an atom jumps over 2.2 Å between images. In a larger cell BFGS relaxes each form and saddle to 0.01 eV/Å or for 110 steps, with a saddle kept from moving along its band. Any band still running 120 minutes into the search is stopped, and so is any relaxation at 180 minutes. Within one search, any second potential only recalculates the energies, with no atom moved, and its figures aren't given here."]}, "run_times": {"this_calculation": ["The learned potential PET-MAD, relaxations and nudged elastic bands for an interstitial's hops (81 atoms, at least 9 paths, minima and saddles relaxed again with 321 atoms): 1.8 h on 16 vCPUs (Intel Xeon).", "The learned potential PET-OMat, relaxations and nudged elastic bands for an interstitial's hops (81 atoms, at least 7 paths, minima and saddles relaxed again with 321 atoms): 58 min on 16 vCPUs (Intel Xeon).", "Together these used 45 vCPU-hours."]}}